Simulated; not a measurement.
{"formula": "Mg4Ni3Sn8", "space_group": "P-4m2", "property": "Mössbauer parameters", "of": {"nucleus": "119Sn"}, "method": {"name": "r²SCAN", "program": "dft", "known_error": "In our tests its isomer shifts missed 27 measured ones by 0.12 mm/s on average, and its splittings were typically a quarter off, and too large for tin(II)."}, "notes": ["The parameters are for atoms at rest. Velocities are for the γ ray of 23.87 keV. The splitting has the sign of eQVzz, for the excited level's tabulated quadrupole moment Q of −132 mb (Stone, IAEA, INDC(NDS)-0833, 2021). A site's number counts its element's sites in the structure's order.", "The isomer shift is against CaSnO₃ or SnO₂, from the density at the nucleus by a straight line that is fitted to the measured shifts of 27 sites. How well it ranks similar crystals hasn't been tested.", "Spin–orbit coupling is left out, which can move the gradients at and beside Sn. In our tests it moved some heavy elements' by next to nothing, and Bi's in Bi₂Se₃ by over half.", "The remaining notes are on the crystal's structure and ground state.", "r²SCAN puts grey tin, the reference for Sn, about 0.1 eV per atom too far below white tin, the metal (against the real difference in Mehl et al., arXiv:2010.07168). So a metal's formation energy can be about 0.1 eV too high for each Sn atom, as our fit to measured intermetallics also finds, with a wide scatter. That changes its energy above the hull only where elemental Sn is a competing phase."], "structure": {"cell": {"a": 4.27, "c": 17.716}, "sites": [["Mg", "2g", 0, 0.5, 0.0959], ["Mg", "2g", 0, 0.5, 0.5912], ["Ni", "1a", 0, 0, 0], ["Ni", "1b", 0.5, 0.5, 0], ["Ni", "1c", 0.5, 0.5, 0.5], ["Sn", "2e", 0, 0, 0.2855], ["Sn", "2f", 0.5, 0.5, 0.2275], ["Sn", "2g", 0, 0.5, 0.4217], ["Sn", "2g", 0, 0.5, 0.9156]], "relaxed_in": "r²SCAN", "starting_structure": "a calculated one from the Alexandria database"}, "values": {"sites": {"Sn1": {"isomer_shift_mm_per_s": 2.55, "quadrupole_splitting_mm_per_s": 0.58, "Vzz_1e21_V_per_m2": -6.85, "asymmetry": 0.34, "Vzz_axis": "at right angles to c"}, "Sn2": {"isomer_shift_mm_per_s": 2.72, "quadrupole_splitting_mm_per_s": 0.68, "Vzz_1e21_V_per_m2": -8.15, "asymmetry": 0.02, "Vzz_axis": "at right angles to c"}, "Sn3": {"isomer_shift_mm_per_s": 2.07, "quadrupole_splitting_mm_per_s": 1.57, "Vzz_1e21_V_per_m2": -18.8, "asymmetry": 0.23, "Vzz_axis": "at right angles to c"}, "Sn4": {"isomer_shift_mm_per_s": 1.88, "quadrupole_splitting_mm_per_s": -0.54, "Vzz_1e21_V_per_m2": 6.21, "asymmetry": 0.52, "Vzz_axis": "along c"}}, "mean_isomer_shift_mm_per_s": 2.3}, "ground_state": {"method": "r²SCAN", "program": "dft", "energy_above_hull_meV_per_atom": 103, "magnetic_order": "none"}, "notes_on_the_results": {"notes": ["At Sn1, a coarser mesh of k-points changes the quadrupole splitting by 0.06 mm/s.", "At Sn2, a coarser mesh of k-points changes the quadrupole splitting by 0.04 mm/s.", "By Löwdin's projections, Sn1's valence shell holds 1.64 s and 2.70 p electrons, of which the p orbital along the axis of Vzz holds 0.98 electrons, and the two across it 0.86 each on average; Sn2's valence shell holds 1.68 s and 2.57 p electrons, of which the p orbital along the axis of Vzz holds 0.94 electrons, and the two across it 0.81 each on average; Sn3's valence shell holds 1.65 s and 3.22 p electrons, of which the p orbital along the axis of Vzz holds 1.24 electrons, and the two across it 0.99 each on average. These counts move charge from anions to cations, so they compare only between sites with like neighbours, and to about 0.03 electron. In our tests such counts followed large changes of a gradient, but not always those of about 10%. In a few test crystals an s electron was worth about +3.6 mm/s of shift, and a p electron −0.4."]}, "run_times": {"this_property": ["r²SCAN single point with electric field gradients (15 atoms, 576 k-points): 18 s on 16 vCPUs (AMD EPYC).", "r²SCAN single point with electric field gradients (15 atoms, 256 k-points): 86 s on 4 vCPUs (Intel Xeon).", "r²SCAN single point (15 atoms, 256 k-points): 2.0 min on 4 vCPUs (Intel Xeon).", "Together these used 18 vCPU-minutes."]}}